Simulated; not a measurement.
{"formula": "La4YBi5", "space_group": "I4/m", "property": "Bader charges", "method": {"name": "r²SCAN+rVV10, with Bader's analysis of the density", "program": "our DFT code", "known_error": "In our tests on over 100 crystals, our DFT code's and VASP's mean charges of an element differed by 0.01 e in the median, and by about 0.3 e at most, in perchlorates, where our DFT code's match a calculation with all the electrons."}, "notes": ["A Bader charge is not an oxidation state: in a salt it's usually smaller, and in an alloy it also counts how the atoms share the space.", "Our own script averages the atoms' charges, and gives any maximum of the density on a bond between two like atoms of a non-metal or metalloid to those atoms.", "Electrons between the atoms, as in an electride, count as an atom's unless the density has a maximum there.", "The values leave out spin–orbit coupling."], "structure": {"cell": {"a": 10.371, "c": 6.57}, "sites": [["La", "8h", 0.1999, 0.4025, 0], ["Y", "2a", 0, 0, 0], ["Bi", "2b", 0, 0, 0.5], ["Bi", "8h", 0.0983, 0.7067, 0]], "relaxed_in": "r²SCAN+rVV10", "starting_structure": "a calculated one from the Alexandria database"}, "values": {"mean_charges_e": {"La": 1.55, "Y": 1.72, "Bi": -1.58}, "mean_basin_volumes_Å3": {"La": 24.9, "Y": 18.6, "Bi": 47.0}}, "ground_state": {"method": "r²SCAN+rVV10", "program": "our DFT code", "energy_above_hull_meV_per_atom": 11, "magnetic_order": "none"}, "notes_on_the_results": {"notes": ["The remaining notes are on the crystal's structure and ground state.", "Spin–orbit coupling takes the ground state's density of states at the Fermi level from 0.09 to 0.17 per eV per atom."]}, "run_times": {"this_property": ["Our DFT code, r²SCAN+rVV10 single point with Bader charges (10 atoms, 256 k-points): 16 s on 16 vCPUs (AMD EPYC)."]}}